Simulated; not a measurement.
{"series": "Wet etching of Si(OH)–O at a corner of the cage Si₄O₆, whose other corners bear H, with 3 further water molecules", "what_changes": "the etchant", "about": "These values are gathered from the members' own records, and the series may have further members that aren't given here. A pair of members is compared in the methods that have both. The methods disagree on it if two put it in opposite orders, each by more than any stated margin, and it's otherwise too close to tell if one is within that margin. Signs are counted likewise. A percentage is null where the mean size is within the margin. Agreement between methods doesn't show that they're right.", "quantities": [{"quantity": "the free-energy barrier at 25 °C, in kJ/mol, as the largest rise from the separate reactants, their complex or an intermediate", "methods_and_checks": ["Each cluster is a free molecule, whose name gives the bond that breaks after a dash, or as atoms 1 and 2 of its SMILES, and one step's rate isn't a film's etch rate. The functionals' values are def2-TZVPD single points by PySCF 2.15.1, in SMD water unless another continuum is named, on B3LYP-D4's structures, which a learned potential proposed, and with B3LYP-D4's vibrations. Any CCSD(T) is Psi4 1.11's DLPNO, with MP2's correction to the basis limit and ωB97M-V's solvation. The separate reactants are the cluster alone, and the etchant with its waters, each at 1 mol/L but for water, which is pure. Every method's barrier is along the path whose top is the lowest found by ωB97M-V, though it may start from a minimum beside that path, and every method's highest free energy is on that same path, which needn't be the lowest by the other methods. These calculations missed their check against measurements. ωB97M-V's barriers are 13 kJ/mol (17%) off on average for molecules in water, and order 49 of 53 clearly different pairs rightly, but its differences are about as far off as the measured ones are large. Against films' etch rates it's 27 kJ/mol (30%) off for Si, Ge and their compounds, and 44 (54%) too low for metals' oxides. It orders only 24 of 35 clear pairs of films rightly, and wrongly makes nitride faster than silica in dilute HF, and Ge slower than Si in H₂O₂.", {"for": ["OH⁻", "H₃O⁺ (hydrolysis)", "water, helped by H₃PO₄"], "about": "Water's own path also runs in such a bath, so a barrier above water's doesn't mean that this etchant slows the step."}, {"for": ["H₃O⁺ (hydrolysis)"], "about": "H₃O⁺ has to stay beside the bond, and one of its own few waters attacks, so its barrier is probably higher than in a bath. "}, {"for": ["HF with H₃O⁺"], "about": "The etchant's parts start together, and the cost of bringing them together from a dilute bath is left out."}], "members": [{"member": "water", "note": "Associative.", "ωB97M-V": 62.5, "PBE0-D3(BJ)": 58.3, "r²SCAN-D4": 50.2, "LC-ωPBE-D3(BJ)": 61.4, "ωB97M-V in C-PCM": 72.0}, {"member": "OH⁻", "note": "Associative.", "ωB97M-V": 64.9, "PBE0-D3(BJ)": 64.5, "r²SCAN-D4": 60.2, "LC-ωPBE-D3(BJ)": 63.3, "ωB97M-V in C-PCM": 62.4}, {"member": "H₃O⁺ (hydrolysis)", "note": "Associative.", "PBE0-D3(BJ)": 68.6, "r²SCAN-D4": 66.5, "LC-ωPBE-D3(BJ)": 72.1, "ωB97M-V in C-PCM": 74.6}, {"member": "HF", "note": "Associative.", "ωB97M-V": 43.7, "PBE0-D3(BJ)": 44.6, "r²SCAN-D4": 38.5, "LC-ωPBE-D3(BJ)": 45.3, "ωB97M-V in C-PCM": 49.6}, {"member": "F⁻", "note": "Associative.", "ωB97M-V": 31.3, "PBE0-D3(BJ)": 38.1, "r²SCAN-D4": 27.8, "LC-ωPBE-D3(BJ)": 39.9, "ωB97M-V in C-PCM": 30.0}, {"member": "HF₂⁻", "note": "Associative.", "ωB97M-V": 38.7, "PBE0-D3(BJ)": 44.6, "r²SCAN-D4": 32.7, "LC-ωPBE-D3(BJ)": 48.7, "ωB97M-V in C-PCM": 38.2}, {"member": "HF with H₃O⁺", "note": "Associative. Its zero leaves out the coming together of HF and H₃O⁺ from a dilute bath, whose free energy is +21 kJ/mol by ωB97M-V at 1 mol/L, from three waters round each.", "ωB97M-V": 48.6, "PBE0-D3(BJ)": 50.0, "r²SCAN-D4": 44.4, "LC-ωPBE-D3(BJ)": 50.4, "ωB97M-V in C-PCM": 64.0}, {"member": "H₃PO₄", "note": "Associative.", "ωB97M-V": 58.3, "PBE0-D3(BJ)": 48.5, "r²SCAN-D4": 43.2, "LC-ωPBE-D3(BJ)": 53.7, "ωB97M-V in C-PCM": 60.0}, {"member": "water, helped by H₃PO₄", "note": "Associative.", "ωB97M-V": 63.0, "PBE0-D3(BJ)": 57.7, "r²SCAN-D4": 53.0, "LC-ωPBE-D3(BJ)": 56.0, "ωB97M-V in C-PCM": 69.7}]}, {"quantity": "the path's highest free energy above the separate reactants at 25 °C, in kJ/mol", "methods_and_checks": ["Each cluster is a free molecule, whose name gives the bond that breaks after a dash, or as atoms 1 and 2 of its SMILES, and one step's rate isn't a film's etch rate. The functionals' values are def2-TZVPD single points by PySCF 2.15.1, in SMD water unless another continuum is named, on B3LYP-D4's structures, which a learned potential proposed, and with B3LYP-D4's vibrations. Any CCSD(T) is Psi4 1.11's DLPNO, with MP2's correction to the basis limit and ωB97M-V's solvation. The separate reactants are the cluster alone, and the etchant with its waters, each at 1 mol/L but for water, which is pure. Every method's barrier is along the path whose top is the lowest found by ωB97M-V, though it may start from a minimum beside that path, and every method's highest free energy is on that same path, which needn't be the lowest by the other methods. These calculations missed their check against measurements. ωB97M-V's barriers are 13 kJ/mol (17%) off on average for molecules in water, and order 49 of 53 clearly different pairs rightly, but its differences are about as far off as the measured ones are large. Against films' etch rates it's 27 kJ/mol (30%) off for Si, Ge and their compounds, and 44 (54%) too low for metals' oxides. It orders only 24 of 35 clear pairs of films rightly, and wrongly makes nitride faster than silica in dilute HF, and Ge slower than Si in H₂O₂.", {"for": ["OH⁻", "H₃O⁺ (hydrolysis)", "water, helped by H₃PO₄"], "about": "Water's own path also runs in such a bath, so a barrier above water's doesn't mean that this etchant slows the step."}, {"for": ["H₃O⁺ (hydrolysis)"], "about": "H₃O⁺ has to stay beside the bond, and one of its own few waters attacks, so its barrier is probably higher than in a bath. "}, {"for": ["HF with H₃O⁺"], "about": "The etchant's parts start together, and the cost of bringing them together from a dilute bath is left out."}], "members": [{"member": "water", "ωB97M-V": 62.5, "PBE0-D3(BJ)": 58.3, "r²SCAN-D4": 50.2, "LC-ωPBE-D3(BJ)": 61.4, "ωB97M-V in C-PCM": 72.0}, {"member": "OH⁻", "ωB97M-V": 29.0, "PBE0-D3(BJ)": 29.6, "r²SCAN-D4": 23.0, "LC-ωPBE-D3(BJ)": 33.2, "ωB97M-V in C-PCM": 24.7}, {"member": "H₃O⁺ (hydrolysis)", "PBE0-D3(BJ)": 68.6, "r²SCAN-D4": 66.5, "LC-ωPBE-D3(BJ)": 72.1, "ωB97M-V in C-PCM": 74.6}, {"member": "HF", "ωB97M-V": 43.7, "PBE0-D3(BJ)": 44.6, "r²SCAN-D4": 38.5, "LC-ωPBE-D3(BJ)": 45.3, "ωB97M-V in C-PCM": 49.6}, {"member": "F⁻", "ωB97M-V": 31.3, "PBE0-D3(BJ)": 38.1, "r²SCAN-D4": 27.8, "LC-ωPBE-D3(BJ)": 39.9, "ωB97M-V in C-PCM": 30.0}, {"member": "HF₂⁻", "ωB97M-V": 38.7, "PBE0-D3(BJ)": 44.6, "r²SCAN-D4": 32.7, "LC-ωPBE-D3(BJ)": 48.7, "ωB97M-V in C-PCM": 38.2}, {"member": "HF with H₃O⁺", "ωB97M-V": 48.6, "PBE0-D3(BJ)": 50.0, "r²SCAN-D4": 44.4, "LC-ωPBE-D3(BJ)": 50.4, "ωB97M-V in C-PCM": 64.0}, {"member": "H₃PO₄", "ωB97M-V": 58.3, "PBE0-D3(BJ)": 48.5, "r²SCAN-D4": 43.2, "LC-ωPBE-D3(BJ)": 53.7, "ωB97M-V in C-PCM": 60.0}, {"member": "water, helped by H₃PO₄", "ωB97M-V": 63.0, "PBE0-D3(BJ)": 57.7, "r²SCAN-D4": 53.0, "LC-ωPBE-D3(BJ)": 56.0, "ωB97M-V in C-PCM": 69.7}]}, {"quantity": "the free energy of the whole reaction with the neutral reagent, between separate molecules with no explicit water at 25 °C, in kJ/mol", "methods_and_checks": ["Each cluster is a free molecule, whose name gives the bond that breaks after a dash, or as atoms 1 and 2 of its SMILES, and one step's rate isn't a film's etch rate. The functionals' values are def2-TZVPD single points by PySCF 2.15.1, in SMD water unless another continuum is named, on B3LYP-D4's structures, which a learned potential proposed, and with B3LYP-D4's vibrations. Any CCSD(T) is Psi4 1.11's DLPNO, with MP2's correction to the basis limit and ωB97M-V's solvation. The separate reactants are the cluster alone, and the etchant with its waters, each at 1 mol/L but for water, which is pure.", "Against eight measured equilibria, ωB97M-V's net reactions are 28 kJ/mol (109%) too favourable for the four in which HF replaces a borate's OH, and 6 (47%) off on average for the rest.", {"for": ["HF"], "about": "Against the NBS tables (Wagman et al., J. Phys. Chem. Ref. Data 11, Suppl. 2, 1982), ωB97M-V in SMD hydrates a lone HF 14 kJ/mol (43%) too weakly, and a water 4 kJ/mol (16%) too strongly, which by itself makes the side with HF too high."}], "members": [{"member": "water", "ωB97M-V": -45.3, "PBE0-D3(BJ)": -48.8, "r²SCAN-D4": -52.0, "LC-ωPBE-D3(BJ)": -43.7, "CCSD(T)": -46.7, "ωB97M-V in C-PCM": -47.3}, {"member": "HF", "ωB97M-V": -76.9, "PBE0-D3(BJ)": -79.7, "r²SCAN-D4": -86.2, "LC-ωPBE-D3(BJ)": -74.6, "CCSD(T)": -81.4, "ωB97M-V in C-PCM": -75.8}, {"member": "H₃PO₄", "ωB97M-V": -49.3, "PBE0-D3(BJ)": -56.6, "r²SCAN-D4": -57.9, "LC-ωPBE-D3(BJ)": -52.5, "CCSD(T)": -52.6, "ωB97M-V in C-PCM": -51.7}], "agreement": {"margin": 4.0, "all methods": {"on_each_member's_sign": {"agree": 3, "disagree": 0}, "on_each_pair's_order": {"agree": 2, "disagree": 0, "too_close_to_tell": 1}}, "PBE0-D3(BJ) against ωB97M-V": {"on_each_member's_sign": {"agree": 3, "disagree": 0}, "on_each_pair's_order": {"agree": 2, "disagree": 0, "too_close_to_tell": 1}, "mean_difference": -4.53, "mean_absolute_difference_as_percent_of_the_mean_size": 7.9, "mean_absolute_difference_in_changes_between_members_as_percent_of_their_mean_size": 14.2}, "r²SCAN-D4 against ωB97M-V": {"on_each_member's_sign": {"agree": 3, "disagree": 0}, "on_each_pair's_order": {"agree": 2, "disagree": 0, "too_close_to_tell": 1}, "mean_difference": -8.2, "mean_absolute_difference_as_percent_of_the_mean_size": 14.3, "mean_absolute_difference_in_changes_between_members_as_percent_of_their_mean_size": 8.2}, "LC-ωPBE-D3(BJ) against ωB97M-V": {"on_each_member's_sign": {"agree": 3, "disagree": 0}, "on_each_pair's_order": {"agree": 2, "disagree": 0, "too_close_to_tell": 1}, "mean_difference": 0.233, "mean_absolute_difference_as_percent_of_the_mean_size": 4.1, "mean_absolute_difference_in_changes_between_members_as_percent_of_their_mean_size": 17.4}, "CCSD(T) against ωB97M-V": {"on_each_member's_sign": {"agree": 3, "disagree": 0}, "on_each_pair's_order": {"agree": 2, "disagree": 0, "too_close_to_tell": 1}, "mean_difference": -3.07, "mean_absolute_difference_as_percent_of_the_mean_size": 5.4, "mean_absolute_difference_in_changes_between_members_as_percent_of_their_mean_size": 9.8}, "ωB97M-V in C-PCM against ωB97M-V": {"on_each_member's_sign": {"agree": 3, "disagree": 0}, "on_each_pair's_order": {"agree": 2, "disagree": 0, "too_close_to_tell": 1}, "mean_difference": -1.1, "mean_absolute_difference_as_percent_of_the_mean_size": 3.2, "mean_absolute_difference_in_changes_between_members_as_percent_of_their_mean_size": 11.1}}}]}